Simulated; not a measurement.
{"step": "CH2N* → CH2* + N*", "face": "Ru(10-11)", "about": "Part of a network of reactions for the thermal atomic layer deposition of Ru on itself. The slab was cut from the crystal at rev-vdW-DF2's lattice (a = 2.711, c = 4.276 Å), and is 6.5 Å thick, with its lowest 50% of atoms held. In rev-vdW-DF2 its surface energy is 10% above that of the lowest face that was tried, (0001). In rev-vdW-DF2's tests of this slab with Cl, CO and an adatom, a finer k-mesh than the energies' moved an energy of adsorption by up to 0.02 eV (1.0%), a wider cell (where the site was the same) by 0.008 eV (0.4%), and more held layers by 0.09 eV (4.8%), where the percentages are of those energies' mean size.", "method": "Plane-wave PAW DFT in our DFT code. rev-vdW-DF2 made the structures and vibrations, from starts that learned potentials proposed, and r²SCAN+rVV10, optB88-vdW and RPBE are single points on those structures. optB88-vdW is close kin to rev-vdW-DF2, so their agreement shows little, and RPBE has no dispersion, so it binds large fragments too weakly. A star marks what is adsorbed. Each fragment is alone in its cell on a clean face, where a film that grows is crowded and rough. Energies are electronic, with no zero-point energy unless they say so. The slab is Ru56, with its lowest 28 atoms held, in a cell of 0.93 nm² by 22.5 Å, with a dipole correction. Its k-mesh is 2×2 shifted for structures and 3×3 for energies, which are extrapolated from a Gaussian smearing of 0.2 eV. Each energy had a search for lower electronic states. rev-vdW-DF2's also tested for a magnet, and the other methods have spin only where it found one. Wavenumbers are with the slab held still, so by the reduced mass the stretch of a bond to one of its atoms is too low, by up to about half where that atom is much the lighter. Reactants and products are each at their lowest found, and apart, from runs that aren't among those timed here. Atoms count as bonded within 1.22 times the sum of their covalent radii plus 0.1 Å, and hollows of different stacking aren't told apart.", "search": "The learned potential PET-MAD began 18 scans and 40 guesses with the bonds half made, and refined the lowest, which it also tried at 24 other places. Another learned potential climbed from 32 copies of the lowest tops. DFT tried 4 of the lowest paths, and a lower one may exist. Moves between sites and conformers are taken to be faster than the step. One calculator jumped between all these structures, which is the likely cause of any warning on its trajectory's energy.", "known_errors": ["Against 15 barriers of small molecules on Ru, Rh, Ir and NiAl, derived from measurements (three are those of functionals that match molecular beams, one of them RPBE), the mean absolute error was 0.41 eV (46% of the mean size) in rev-vdW-DF2, 0.50 (55%) in r²SCAN+rVV10, 0.35 (39%) in optB88-vdW and 0.16 (18%) in RPBE. On average rev-vdW-DF2 put the 7 from the gas 0.56 eV (77%) too low, the 5 splittings on the surface 0.29 eV (31%) too low and the 3 recombinations 0.28 eV (22%) too high. In rev-vdW-DF2, 29 differences between them of over 0.2 eV (0.87 on average) were 58% off, and 86% had the right sign. So rev-vdW-DF2 missed our pass mark (0.2 eV and 25%, with differences under 50% off and 85% right in sign). RPBE met it. Trends between faces are barely tested. No measured case had a halogen, a precursor or a large ligand, or was on Mo or a silicide.", "A random 162 steps were searched again on PET-MAD alone, about three times as hard and from another seed. In rev-vdW-DF2 its top was over 0.1 eV lower (about 14% of a typical barrier) in 24, and that much higher in 11. Only 10 of the lower ones were converged saddles that lead to the products, and those were at most 0.5 eV lower.", "As a test of the program alone, VASP made r²SCAN+rVV10 single points on the same structures for 1099 steps of smaller fragments without spin. Its barriers differed from our DFT code's by a mean 0.004 eV (0.6% of their mean size), and by at most 0.03."], "outcome": "The top is a saddle that was converged on DFT's forces, with a negative curvature along its mode. DFT relaxations from its two sides gave the structures before and after it. Those could stop at 0.05 eV/Å, so either may be a shelf and no true minimum.", "top_above_the_reactants_eV": {"rev-vdW-DF2": 1.2, "r²SCAN+rVV10": 1.21, "optB88-vdW": 1.25, "RPBE": 1.28, "range": "0.08 eV, 6% of their mean size (0.05 eV without RPBE)"}, "reaction_energy_eV": {"rev-vdW-DF2": -0.5, "r²SCAN+rVV10": -0.62, "optB88-vdW": -0.39, "RPBE": -0.4, "range": "0.23 eV, 48% of their mean size (0.23 eV without RPBE)", "signs": "agree"}, "rates": {"about": "By transition-state theory, at kT/h over the highest in free energy of the top and the two sides, with no tunnelling, diffusion or count of equivalent paths. Where two fragments meet, a constant is per site, and is to be multiplied by both coverages. The adsorbate's atoms vibrate harmonically on a rigid slab, with imaginary modes and those under 50 cm⁻¹ raised to that, which understates the entropy of what is loosely bound.", "°C": [200, 300, 400], "forward": {"rev-vdW-DF2_zero_point_change_to_the_top_eV": -0.15, "rev-vdW-DF2_prefactor_over_the_top_at_300_°C_per_s": "1.1e+13", "log10_rate_constant_per_s": {"rev-vdW-DF2": [1.7, 3.8, 5.2], "r²SCAN+rVV10": [1.6, 3.7, 5.1], "optB88-vdW": [1.3, 3.4, 4.9], "RPBE": [0.9, 3.1, 4.6], "range": [0.8, 0.7, 0.6], "range_without_RPBE": [0.4, 0.4, 0.3]}}, "backward": {"rev-vdW-DF2_zero_point_change_to_the_top_eV": 0.01, "rev-vdW-DF2_prefactor_over_the_top_at_300_°C_per_s": "8.5e+12", "log10_rate_constant_per_s": {"rev-vdW-DF2": [-5.4, -2.2, 0.1], "r²SCAN+rVV10": [-6.7, -3.3, -0.9], "optB88-vdW": [-4.6, -1.5, 0.7], "RPBE": [-5.1, -1.9, 0.3], "range": [2.1, 1.8, 1.6], "range_without_RPBE": [2.1, 1.8, 1.6]}}}, "in_rev-vdW-DF2": {"apart": {"CH2N*": "C to 1 Ru; N to 3 Ru", "CH2*": "C to 3 Ru; H to 1 Ru", "N*": "N to 4 Ru"}, "along_the_path": {"before": {"eV_against_the_top_on_the_structures_mesh": -0.98, "parting_C1–N4_Å": 1.4, "bonded": "C to 2 Ru; N to 2 Ru"}, "top": {"eV_against_the_top_on_the_structures_mesh": 0.0, "parting_C1–N4_Å": 2.05, "bonded": "C to 2 Ru; H to 1 Ru; N to 2 Ru"}, "after": {"eV_against_the_top_on_the_structures_mesh": -1.31, "parting_C1–N4_Å": 4.09, "bonded": "C to 3 Ru; H to 1 Ru; N to 3 Ru"}}, "at_the_top": {"bonds_to_the_slab_Å": {"C1–Ru(s)": [2.01, 2.19], "H3–Ru(s)": [1.86], "N4–Ru(s)": [1.88, 1.88]}, "own_bonds_Å": {"C1–H2": 1.1, "C1–H3": 1.18}, "bader_charge_e": -0.95, "bader_charges_e": {"C1": -0.33, "H2": 0.11, "H3": 0.03, "N4": -0.76}, "work_function_eV": {"clean": 5.2, "with_it": 4.99}, "d_band_centre_of_the_bonded_atoms_when_clean_eV": -1.38, "largest_move_of_a_slab_atom_Å": 0.12, "wavenumbers_cm-1": "479i 155 274 441 500 549 558 617 798 1477 2167 3020", "structure_Å": "C1 0.00 0.00 1.34; H2 -0.04 0.42 2.35; H3 0.19 -1.14 1.60; N4 -2.04 -0.12 1.25; Ru(s) 0.29 1.22 -0.23; Ru(s) 0.30 -1.48 -0.23; Ru(s) -2.37 1.32 0.09; Ru(s) -2.38 -1.55 0.09"}}, "run_times": ["a search for a fragment's poses with the learned potential PET-MAD (60 atoms): 71 s on 16 vCPUs (AMD EPYC).", "a search for a step's saddles with the learned potential PET-MAD (60 atoms): 534 s on 16 vCPUs (AMD EPYC).", "rev-vdW-DF2 search for a saddle and its ends in our DFT code, with the learned potential PET-MAD choosing the steps, 2 runs (60 atoms): 637 to 1,774 s each on 16 vCPUs (Intel Xeon).", "rev-vdW-DF2 relaxation of a slab in our DFT code (56 atoms): 27 s on 16 vCPUs (AMD EPYC).", "rev-vdW-DF2 single point on a slab in our DFT code, with a search for lower electronic states, 3 runs (56 to 60 atoms): 19 to 501 s each on 16 vCPUs (AMD EPYC, Intel Xeon).", "r²SCAN+rVV10 single point on a slab in our DFT code, with a search for lower electronic states, 2 runs (56 to 60 atoms): 134 to 176 s each on 16 vCPUs (AMD EPYC).", "optB88-vdW single point on a slab in our DFT code, with a search for lower electronic states, 2 runs (56 to 60 atoms): 39 to 45 s each on 16 vCPUs (AMD EPYC).", "RPBE single point on a slab in our DFT code, with a search for lower electronic states, 2 runs (56 to 60 atoms): 65 to 77 s each on 16 vCPUs (Intel Xeon).", "searches for saddles and their ends with a learned potential, and not DFT (60 atoms): 14 s on one shared H100.", "rev-vdW-DF2 force constants of an adsorbate by finite differences in our DFT code (60 atoms): 278 s on 16 vCPUs (AMD EPYC)."]}